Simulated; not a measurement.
{"property": "hyperfine couplings of a paramagnetic defect, as ESR and ENDOR would see them", "host": "4H-SiC", "formula": "SiC", "defect": "B on a site of C next to O on a site of C", "symbol": "B_C–O_C", "charge": 0, "spin_S": "1/2", "lies_on": "the hexagonal site of C and the quasi-cubic site of C", "method": "Every coupling is calculated by DFT, and not measured, in the plane-wave PAW program VASP 6.6.1 (a patched build), with the tensors as in Szász, Hornos, Marsman and Gali (Phys. Rev. B 88, 075202). Each is under its method's name: the screened hybrid HSE06; DD-PBE0, an unscreened hybrid with a share of 1/ε∞ = 0.151 of exact exchange (with ε∞ from r²SCAN in our DFT code); the meta-GGA r²SCAN; or the GGA PBEsol. With less exact exchange a trapped carrier tends to spread further. The cell has 160 sites, on r²SCAN's lattice from our DFT code, with the Γ point alone, a cutoff of 400 eV and the PAW files B, C, O and Si_GW. The starting structure and the spin came from an earlier search over sites, shapes and spins, in r²SCAN and HSE06 in our DFT code. HSE06 relaxed it at that spin, aiming at forces under 0.05 eV/Å. Each method was then made self-consistent at that one structure and spin, from HSE06's orbitals. To show the one k-point's error, which is probably smaller in the hybrids, PBEsol was also run on a 2×2×2 Monkhorst–Pack mesh. The contact term includes VASP's perturbative term for the core's polarisation at B, C and O, which VASP finds with a GGA's potential in every method. It leaves out the frozen core's polarisation at Si. The calculation is scalar-relativistic, with no spin–orbit coupling, and so has no g shift and no orbital term. It has no vibrations either. Nuclear spins, moments and abundances are from EasySpin's table, after Stone (IAEA INDC(NDS)-0658 and 0650).", "lab_check": "For nuclei other than transition-metal guests' own, the method passed its check against 73 measured couplings of 45 centres: HSE06's median error in a coupling's size was 7%, with 65 within 30%. DD-PBE0's was 7%, r²SCAN's 10% and PBEsol's 19%. HSE06's median error in 16 measured quadrupole couplings' sizes was 8%, and 58 of 71 centres had the point group of their source's model. Signs weren't checked, and many of the measured values were read from abstracts or from others' tables. Another 8 measured centres have no finished calculation.", "known_error": "In tests in HSE06 on a few centres, the largest coupling of the atom with the most spin changed by up to 7% in a cell twice as large (5 centres, in SiC, AlN, Si₃N₄ and HfO₂), by up to 3% with a higher cutoff and finer grids (9 centres), and by under 1% when relaxed further (10). In the first two of those tests, weaker couplings changed by up to 11% and 6%. All of those were at the Γ point. For five more centres in smaller cells of InGaZnO₄, In₂O₃ and ZnO, three of them at a mean-value point, the higher cutoff and finer grids changed none by over 4%. In narrower gaps the spin reaches further, and the errors are larger: for Se⁺ in Si, in PBEsol, 512 sites on a mesh changed the nearest Si's coupling by about 20%, and a weaker one by over a factor of two. Each PAW file was tested on a few small radicals or free ions, against all-electron X2C in PySCF in the same functional, with the coupling's operator by our own code. Each isotope below has VASP's error in a for the worst test with s-like spin, and for the worst with pure p or d spin, whose a comes from polarisation alone, where there was such a test. Those errors are percentages of the all-electron HSE06 value, and a positive one lies on the side away from zero. With p or d spin, much of r²SCAN's and PBEsol's difference from HSE06 in a is this error in the core's treatment, so b and the atoms' spins compare the functionals more fairly. The field gradients weren't tested in that way. Quadrupole couplings of B, Zn, Ga, Ge and In may be somewhat off. Searching 61 defects again, with three times the random moves, found a lower state at 7 of their 183 stable charges (4%).", "definitions": "Couplings are for H = S·A·I, with the state's whole spin S, and include the sign of the isotope's magnetic moment. The isotropic part a is the contact term. The axial part b is half of the dipolar principal value of largest size, so an axial tensor has a + 2b along its axis and a − b across it. At g = 2, 28.0 MHz splits a line by 1 mT. Vzz is the electric field gradient's principal value of largest size, and η is |Vxx − Vyy|/|Vzz|. In the methods other than HSE06, b and Vzz are from the principal values whose axes lie nearest to HSE06's. An atom's spin is the net spin, in electrons, of all the space that is nearer to it than to any other atom, so a vacancy's is shared among its neighbours. The parts by angular momentum are those within its PAW sphere, which misses much of a diffuse orbital and can take in some of a neighbour's. Places are in Å from the defect's middle. They and the axes are in the Cartesian frame of the primitive cell below. A small v is a vacancy.", "structure_in_HSE06": {"in_words": "One B lies on a 4-fold site of C, with 4 Si at 1.89 to 1.96 Å. One O lies 0.49 Å from a 4-fold site of C, with 3 Si at 1.81 to 1.88 Å. Those two atoms are 3.21 Å apart.", "atoms_as_element_x_y_z_spin": ["B 0.96 0.55 -1.16 0.00", "O -0.96 -0.55 1.16 0.11", "Si -2.18 0.55 1.90 0.02", "Si -0.61 -2.17 1.90 0.02", "Si -0.63 -0.36 -0.67 0.01", "Si 0.99 2.38 -0.59 0.00", "Si 2.56 -0.34 -0.59 0.00", "Si 0.97 0.56 -3.12 0.00", "Si 1.21 0.69 1.99 0.45"]}, "spin_on_all_atoms_by_element": {"HSE06": {"B": 0.01, "C": 0.19, "O": 0.11, "Si": 0.69}, "DD-PBE0": {"B": 0.01, "C": 0.2, "O": 0.11, "Si": 0.69}, "r²SCAN": {"B": 0.0, "C": 0.19, "O": 0.11, "Si": 0.7}, "PBEsol": {"B": 0.01, "C": 0.23, "O": 0.1, "Si": 0.67}, "PBEsol on the mesh": {"B": 0.01, "C": 0.23, "O": 0.1, "Si": 0.67}}, "isotopes": {"¹⁷O": {"I": "5/2", "γ/2π_MHz/T": -5.774, "Q_barn": -0.0256, "natural_abundance_percent": 0.038, "tests_on_radicals": {"with s-like spin": {"all_electron_a_in_HSE06_MHz": -275, "VASP's_error_percent": {"HSE06": 3, "r²SCAN": 15, "PBEsol": 6}}, "with pure p spin": {"all_electron_a_in_HSE06_MHz": -58.8, "VASP's_error_percent": {"HSE06": 5, "r²SCAN": 69, "PBEsol": 19}}, "VASP's_error_in_b_in_HSE06_percent": 2}}, "¹¹B": {"I": "3/2", "γ/2π_MHz/T": 13.663, "Q_barn": 0.04059, "natural_abundance_percent": 80.1, "tests_on_radicals": {"with s-like spin": {"all_electron_a_in_HSE06_MHz": 375, "VASP's_error_percent": {"HSE06": 1, "r²SCAN": 2, "PBEsol": 4}}, "with pure p spin": {"all_electron_a_in_HSE06_MHz": -22.0, "VASP's_error_percent": {"HSE06": 99, "r²SCAN": -81, "PBEsol": 5}}, "VASP's_error_in_b_in_HSE06_percent": 2}}, "²⁹Si": {"I": "1/2", "γ/2π_MHz/T": -8.465, "natural_abundance_percent": 4.6832, "tests_on_radicals": {"with s-like spin": {"all_electron_a_in_HSE06_MHz": -416, "VASP's_error_percent": {"HSE06": 1, "r²SCAN": -5, "PBEsol": 2}}, "with pure p spin": {"all_electron_a_in_HSE06_MHz": -145, "VASP's_error_percent": {"HSE06": 3, "r²SCAN": -15, "PBEsol": 8}}, "VASP's_error_in_b_in_HSE06_percent": -1}}, "¹³C": {"I": "1/2", "γ/2π_MHz/T": 10.708, "natural_abundance_percent": 1.07, "tests_on_radicals": {"with s-like spin": {"all_electron_a_in_HSE06_MHz": 288, "VASP's_error_percent": {"HSE06": 1, "r²SCAN": 9, "PBEsol": 5}}, "with pure p spin": {"all_electron_a_in_HSE06_MHz": 83.2, "VASP's_error_percent": {"HSE06": 5, "r²SCAN": 40, "PBEsol": 19}}, "VASP's_error_in_b_in_HSE06_percent": 3}}}, "about_the_shells": "No symmetry was imposed on the runs. The approximate point group has those of the crystal's operations that keep the nearby atoms within 0.07 Å (0.2 Å in a flexible network, if its bonds match), and the main spins and their couplings within 15%, in HSE06 or on a mesh if one was run. Spins and tensors are averaged over it, since the supercell and its k-point often have less symmetry than the defect. Where they split like nuclei by more than that, the group found is too low. A shell is the nuclei of one element that lie about as far from the defect's middle and whose principal values match within about 5% of the largest, by symmetry or by chance. Its values are their mean, and its place, neighbours and axis are those of one of them. Only the defect's own atoms, those with the most spin and the most strongly coupled are given, and none that lies nearly as close to the defect's image in the next cell. The values are for one frozen structure, whose spin can be gathered on fewer atoms than ESR finds. A real centre that hops or tunnels between like distortions shows their average, and one on another of the host's sites may differ.", "approximate_point_group": "Cs", "shells": [{"nucleus": "¹⁷O", "count": 1, "role": "the defect's own", "place_Å": "-0.96 -0.55 1.16", "from_the_nearest_atom_with_the_most_spin_Å": 2.63, "neighbours": "3 Si at 1.81 to 1.88 Å", "spin_on_each_atom": {"HSE06": 0.11, "DD-PBE0": 0.107, "r²SCAN": 0.109, "PBEsol": 0.101, "PBEsol on the mesh": 0.098}, "spin_in_its_sphere_in_HSE06": {"s": 0.018, "p": 0.046}, "isotropic_a_MHz": {"HSE06": -169, "DD-PBE0": -169, "r²SCAN": -170, "PBEsol": -170, "PBEsol on the mesh": -161}, "core's_part_of_a_in_HSE06_MHz": 5.24, "axial_b_MHz": {"HSE06": -10.0, "DD-PBE0": -9.71, "r²SCAN": -10.3, "PBEsol": -8.76, "PBEsol on the mesh": -8.39}, "principal_values_in_HSE06_MHz": [-189, -159, -159], "axis_of_b_in_HSE06": "0.79 0.46 0.41", "quadrupole_coupling_eQVzz/h_MHz": {"HSE06": 6.35, "DD-PBE0": 6.17, "r²SCAN": 6.22, "PBEsol": 5.62, "PBEsol on the mesh": 5.67}, "η_in_HSE06": 0.09}, {"nucleus": "¹¹B", "count": 1, "role": "the defect's own", "place_Å": "0.96 0.55 -1.16", "from_the_nearest_atom_with_the_most_spin_Å": 3.16, "neighbours": "4 Si at 1.89 to 1.96 Å", "spin_on_each_atom": {"HSE06": 0.005, "DD-PBE0": 0.005, "r²SCAN": 0.004, "PBEsol": 0.006, "PBEsol on the mesh": 0.005}, "spin_in_its_sphere_in_HSE06": {"p": 0.001}, "isotropic_a_MHz": {"HSE06": -1.33, "DD-PBE0": -1.32, "r²SCAN": -1.24, "PBEsol": -1.33, "PBEsol on the mesh": -1.32}, "core's_part_of_a_in_HSE06_MHz": -0.17, "axial_b_MHz": {"HSE06": 0.67, "DD-PBE0": 0.67, "r²SCAN": 0.71, "PBEsol": 0.66, "PBEsol on the mesh": 0.62}, "principal_values_in_HSE06_MHz": [-2.1, -1.9, 0.0], "axis_of_b_in_HSE06": "-0.27 -0.15 0.95", "quadrupole_coupling_eQVzz/h_MHz": {"HSE06": 0.47, "DD-PBE0": 0.47, "r²SCAN": 0.47, "PBEsol": 0.47, "PBEsol on the mesh": 0.42}, "η_in_HSE06": 0.76}, {"nucleus": "²⁹Si", "count": 1, "role": "the one with the most spin in HSE06", "place_Å": "1.21 0.69 1.99", "neighbours": "3 C at 1.86 to 1.87 Å", "spin_on_each_atom": {"HSE06": 0.453, "DD-PBE0": 0.432, "r²SCAN": 0.463, "PBEsol": 0.369, "PBEsol on the mesh": 0.375}, "spin_in_its_sphere_in_HSE06": {"s": 0.041, "p": 0.192}, "isotropic_a_MHz": {"HSE06": -349, "DD-PBE0": -319, "r²SCAN": -404, "PBEsol": -255, "PBEsol on the mesh": -272}, "axial_b_MHz": {"HSE06": -63.5, "DD-PBE0": -61.0, "r²SCAN": -64.2, "PBEsol": -52.9, "PBEsol on the mesh": -53.5}, "principal_values_in_HSE06_MHz": [-476, -286, -285], "axis_of_b_in_HSE06": "0.82 0.47 0.33"}, {"nucleus": "²⁹Si", "count": 2, "place_Å": "4.11 0.58 1.93", "from_the_nearest_atom_with_the_most_spin_Å": 2.9, "neighbours": "4 C at 1.86 to 1.89 Å", "spin_on_each_atom": {"HSE06": 0.026, "DD-PBE0": 0.026, "r²SCAN": 0.025, "PBEsol": 0.026, "PBEsol on the mesh": 0.026}, "spin_in_its_sphere_in_HSE06": {"s": 0.004, "p": 0.004, "d": 0.006}, "isotropic_a_MHz": {"HSE06": -41.2, "DD-PBE0": -40.8, "r²SCAN": -42.6, "PBEsol": -39.6, "PBEsol on the mesh": -34.2}, "axial_b_MHz": {"HSE06": -1.99, "DD-PBE0": -1.88, "r²SCAN": -2.11, "PBEsol": -1.56, "PBEsol on the mesh": -1.58}, "principal_values_in_HSE06_MHz": [-45.1, -39.7, -38.7], "axis_of_b_in_HSE06": "0.42 0.73 0.54"}, {"nucleus": "²⁹Si", "count": 2, "place_Å": "-0.54 3.24 1.92", "from_the_nearest_atom_with_the_most_spin_Å": 3.09, "neighbours": "4 C at 1.86 to 1.90 Å", "spin_on_each_atom": {"HSE06": 0.01, "DD-PBE0": 0.011, "r²SCAN": 0.01, "PBEsol": 0.012, "PBEsol on the mesh": 0.012}, "spin_in_its_sphere_in_HSE06": {"s": 0.003, "p": 0.003}, "isotropic_a_MHz": {"HSE06": -27.6, "DD-PBE0": -29.1, "r²SCAN": -29.6, "PBEsol": -33.5, "PBEsol on the mesh": -27.5}, "axial_b_MHz": {"HSE06": -1.13, "DD-PBE0": -1.15, "r²SCAN": -1.21, "PBEsol": -1.2, "PBEsol on the mesh": -1.19}, "principal_values_in_HSE06_MHz": [-29.9, -26.8, -26.2], "axis_of_b_in_HSE06": "-0.25 0.59 0.77"}, {"nucleus": "²⁹Si", "count": 1, "place_Å": "2.56 1.47 4.45", "from_the_nearest_atom_with_the_most_spin_Å": 2.91, "neighbours": "4 C at 1.88 to 1.89 Å", "spin_on_each_atom": {"HSE06": 0.029, "DD-PBE0": 0.03, "r²SCAN": 0.028, "PBEsol": 0.029, "PBEsol on the mesh": 0.03}, "spin_in_its_sphere_in_HSE06": {"s": 0.002, "p": 0.004, "d": 0.007}, "isotropic_a_MHz": {"HSE06": -22.6, "DD-PBE0": -20.8, "r²SCAN": -23.6, "PBEsol": -16.4, "PBEsol on the mesh": -21.5}, "axial_b_MHz": {"HSE06": -2.22, "DD-PBE0": -2.12, "r²SCAN": -2.38, "PBEsol": -1.8, "PBEsol on the mesh": -1.73}, "principal_values_in_HSE06_MHz": [-27.0, -21.0, -19.8], "axis_of_b_in_HSE06": "0.85 0.49 -0.19"}, {"nucleus": "¹³C", "count": 1, "place_Å": "2.54 1.46 6.34", "from_the_nearest_atom_with_the_most_spin_Å": 4.62, "neighbours": "4 Si at 1.87 to 1.89 Å", "spin_on_each_atom": {"HSE06": 0.018, "DD-PBE0": 0.018, "r²SCAN": 0.018, "PBEsol": 0.018, "PBEsol on the mesh": 0.018}, "spin_in_its_sphere_in_HSE06": {"s": 0.003, "p": 0.009}, "isotropic_a_MHz": {"HSE06": 16.7, "DD-PBE0": 16.4, "r²SCAN": 17.9, "PBEsol": 15.2, "PBEsol on the mesh": 19.1}, "core's_part_of_a_in_HSE06_MHz": -1.48, "axial_b_MHz": {"HSE06": 1.71, "DD-PBE0": 1.73, "r²SCAN": 1.76, "PBEsol": 1.77, "PBEsol on the mesh": 1.61}, "principal_values_in_HSE06_MHz": [20.1, 15.0, 14.9], "axis_of_b_in_HSE06": "0.21 0.12 0.97"}, {"nucleus": "¹³C", "count": 1, "place_Å": "1.02 0.59 3.84", "from_the_nearest_atom_with_the_most_spin_Å": 1.87, "neighbours": "4 Si at 1.87 to 1.88 Å", "spin_on_each_atom": {"HSE06": 0.041, "DD-PBE0": 0.041, "r²SCAN": 0.038, "PBEsol": 0.041, "PBEsol on the mesh": 0.041}, "spin_in_its_sphere_in_HSE06": {"s": 0.001, "p": 0.009}, "isotropic_a_MHz": {"HSE06": 7.14, "DD-PBE0": 6.09, "r²SCAN": 10.3, "PBEsol": 3.79, "PBEsol on the mesh": 2.23}, "core's_part_of_a_in_HSE06_MHz": -1.98, "axial_b_MHz": {"HSE06": 3.48, "DD-PBE0": 3.46, "r²SCAN": 3.52, "PBEsol": 3.28, "PBEsol on the mesh": 3.23}, "principal_values_in_HSE06_MHz": [14.1, 3.73, 3.59], "axis_of_b_in_HSE06": "0.58 0.34 0.74"}], "agreement_between_methods": {"about": "Each is against HSE06. The overlap is 1 − Σ|s − s′|/Σ(|s| + |s′|) over all atoms, and is 1 where their spins are the same. The counts and the mean are over the shells above that have a principal value of 5 MHz or more in HSE06, and the mean is of the changes' sizes, in the principal value whose axis lies nearest to that of HSE06's largest.", "DD-PBE0": {"overlap_of_the_atoms'_spins": 0.98, "shells_with_the_same_sign_of_a": "7 of 7", "same_strongest_shell": true, "mean_change_in_the_largest_principal_value_percent": 4}, "r²SCAN": {"overlap_of_the_atoms'_spins": 0.98, "shells_with_the_same_sign_of_a": "7 of 7", "same_strongest_shell": true, "mean_change_in_the_largest_principal_value_percent": 8}, "PBEsol": {"overlap_of_the_atoms'_spins": 0.91, "shells_with_the_same_sign_of_a": "7 of 7", "same_strongest_shell": true, "mean_change_in_the_largest_principal_value_percent": 16}}, "host_crystal": {"space_group": "P6_3mc", "primitive_cell_Å": ["3.0779 0.0000 0.0000", "-1.5390 2.6655 0.0000", "0.0000 0.0000 10.0772"], "supercell_matrix": [[0, 4, 0], [2, -1, -1], [-5, -2, 0]], "nearest_image_Å": 12.3}, "run_times": ["a rough start in PBEsol or PBEsol+U, an HSE06 relaxation, and the couplings in HSE06 and then in the three other methods, and in PBEsol on a mesh, in VASP (160 atoms): 4,201 s on 16 vCPUs (AMD EPYC)."]}